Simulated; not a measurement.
{"property": "how strain changes a hop's barrier", "host": "orthorhombic Si2N2O", "formula": "Si2N2O", "defect": "an interstitial Au", "symbol": "Au_i", "method": "Plane-wave PAW DFT, in a supercell of 160 sites with one k-point away from Γ, Gaussian smearing of 0.01 eV and no symmetry, at 0 K and without vibrations, dispersion or spin–orbit coupling. The starts are the lowest form and the highest saddle of the lowest path for long-range travel that a search with elastic bands had found in r²SCAN, without strain and with an older build. r²SCAN relaxed the atoms to 0.005 eV/Å without strain, and to 0.01 at each strain of the series. The saddle, to twice those forces, came from a minimum-mode search that tested its curvature and order once but not its ends, and was mostly followed by relaxations across that mode and our own Newton steps along it. HSE06 and PBEsol each moved the atoms again, without strain. Each method has its own lattice and elastic constants, and its cutoff's middle is 570 eV in r²SCAN, 510 eV in HSE06 and 510 eV in PBEsol. Each relaxed cell was searched for lower electronic states. A strained one starts from the unstrained structure and magnetic order, so another form may come lower under strain. Dipoles come from the stress less the perfect supercell's, averaged over the defect's own symmetry. Charged formation energies have Kumagai and Oba's correction, with r²SCAN's static permittivity and its slope in the strain. Their dipoles take the band edge's own slope, in place of the program's estimated offset. A barrier is a plain difference of energies.", "known_error": "This kind missed its check against measurements. The main methods missed five measured migration volumes, all small, by 93% of their mean size on average. Only one was in a host with a gap, germanium, where r²SCAN has the right sign but over twice the size. No saddle's anisotropy was checked. A migration volume can depend on the supercell's size, mostly in oxides and Ge. In r²SCAN a larger supercell changed 13 of 77 migration volumes by over 10% and 0.5 Å³, with a median of 19% among those. Ten of them were among the 32 in oxides, and two among the five in Ge.", "definitions": "Strain and stress are positive in tension. The conventional cell's a lies along x and its b in the plane of x and y, and tensors are listed as xx, yy, zz, yz, xz and xy. The elastic dipole is minus the formation energy's slope in the strain, with the atoms' chemical potentials fixed. The relaxation volume is that energy's slope in the pressure, where 1 Å³ is 6.24 meV/GPa. It's the crystal's change of volume at a fixed number of sites. An atom's listed neighbours are only its nearest, and may leave out bonds that are over about a tenth longer. A charged defect's values depend on where its electrons go, and have the Fermi level tied to the valence band's top unless they name the conduction band. Where a strain splits either edge, dipoles and slopes take its mean. The barrier is the saddle's energy over the lowest form's, which needn't lie beside it, and leaves out the defect's formation. The migration dipole is the saddle's less the mean over the lowest form's orientations, and a positive migration volume means that pressure raises the barrier. Under biaxial strain the crystal is a film on the named plane with a free face, and under uniaxial stress a bar along the named direction with free sides, both by linear elasticity.", "notes": ["This charge needn't be the stable one at a given Fermi level.", "Without strain, one such path runs only along one line, or any equivalent one, and the search found none as low that spreads further."], "host_crystal": {"space_group": "Cmc2_1", "a_b_c_Å": {"r²SCAN": [8.885, 5.501, 4.856], "HSE06": [8.887, 5.506, 4.857], "PBEsol": [8.92, 5.517, 4.864]}, "volume_per_atom_Å3": {"r²SCAN": 11.87, "HSE06": 11.88, "PBEsol": 11.97}, "bulk_modulus_GPa": {"r²SCAN": 134, "HSE06": 143, "PBEsol": 123}, "elastic_constants_in_r²SCAN_GPa": {"C11": 322, "C12": 78, "C13": 51, "C22": 245, "C23": 31, "C33": 338, "C44": 144, "C55": 64, "C66": 79}, "band_gap_eV": {"r²SCAN": 5.63, "HSE06": 6.59, "PBEsol": 4.95}, "gap_under_pressure_meV_per_GPa": {"r²SCAN": 66.4, "HSE06": 57.8, "PBEsol": 64.8}}, "lowest_form": {"charge": 1, "net_spin_μB": 0, "structure_in_r²SCAN": {"point_group_within_0.1_Å": "m", "in_words": "One Au lies between the sites, with 1 O at 2.31 Å, 2 N at 2.41 to 2.42 Å and 1 O at 2.55 Å.", "nearest_atoms_Å": ["Au 0.00 0.00 0.00", "O 0.00 2.30 -0.12", "N -1.90 -1.35 -0.62", "N 1.90 -1.35 -0.62", "O 0.00 -0.89 2.39"]}, "Bader_charges_and_volumes_in_r²SCAN": "Au +0.43 e and 20.0 Å³; the perfect host's N -2.41 e and 17.5 Å³; the perfect host's O -1.70 e and 17.9 Å³; the perfect host's Si +3.26 e and 3.0 Å³", "elastic_dipole_eV": {"r²SCAN": [0.2, 2.0, 1.4, 0.5, 0.0, 0.0], "HSE06": [0.1, 1.9, 1.1, 0.6, 0.0, 0.0], "PBEsol": [-1.9, -0.6, 0.1, 0.6, 0.0, 0.0]}, "relaxation_volume_Å3": {"r²SCAN": 1.6, "HSE06": 1.3, "PBEsol": -0.9}, "relaxation_volume_with_the_Fermi_level_at_the_conduction_band_Å3": {"r²SCAN": 12.2, "HSE06": 10.6, "PBEsol": 9.5}}, "saddle": {"charge": 1, "net_spin_μB": 0, "structure_in_r²SCAN": {"point_group_within_0.1_Å": "m", "in_words": "One Au lies between the sites, with 2 O at 2.15 to 2.23 Å.", "nearest_atoms_Å": ["Au 0.00 0.00 0.00", "O 0.00 1.98 0.83", "O 0.00 -1.47 -1.68"]}, "Bader_charges_and_volumes_in_r²SCAN": "Au +0.44 e and 21.0 Å³", "elastic_dipole_eV": {"r²SCAN": [3.7, 9.4, 3.1, 3.1, 0.0, 0.0], "HSE06": [3.4, 9.3, 3.3, 3.0, 0.0, 0.0], "PBEsol": [1.8, 7.1, 2.2, 2.5, 0.0, 0.0]}, "relaxation_volume_Å3": {"r²SCAN": 7.1, "HSE06": 6.5, "PBEsol": 5.4}, "relaxation_volume_with_the_Fermi_level_at_the_conduction_band_Å3": {"r²SCAN": 17.7, "HSE06": 15.7, "PBEsol": 15.7}}, "hop": {"largest_moves_between_its_ends": "Au by (0.0, 1.4, -2.4) Å", "barrier_eV": {"r²SCAN": 0.55, "HSE06": 0.54, "PBEsol": 0.55}, "migration_dipole_eV": {"r²SCAN": [3.5, 7.4, 1.7, 3.1, 0.0, 0.0], "HSE06": [3.3, 7.5, 2.1, 3.0, 0.0, 0.0], "PBEsol": [3.7, 7.7, 2.1, 2.5, 0.0, 0.0]}, "migration_volume_Å3": {"r²SCAN": 5.5, "HSE06": 5.2, "PBEsol": 6.3}, "slopes_of_the_barrier": {"meV_per_%_of_biaxial_strain": {"(0 0 1)": {"r²SCAN": -105, "HSE06": -102, "PBEsol": -109}}, "meV_per_%_of_strain_under_uniaxial_stress": {"[1 0 0]": {"r²SCAN": -10, "HSE06": -5, "PBEsol": -11}}}, "classical_rates_with_an_assumed_prefactor_of_1e13_per_s": {"at_400_°C": {"log10_of_hops_per_s": {"r²SCAN": 8.9, "HSE06": 9.0, "PBEsol": 8.9}, "factor_at_1_GPa_of_pressure": {"r²SCAN": 0.55, "HSE06": 0.57, "PBEsol": 0.51}, "range_of_the_methods_in_decades": 0.1}}}, "agreement_of_the_methods": "Each of the defect's volumes and slopes has 3 methods. Of the 7 that aren't close to zero, they differ on the sign of 1 (the volume of the lowest form), and their range is a median 23% of the largest size.", "series_in_r²SCAN": {"hydrostatic_pressure": {"volume_change_%": [-1.5, 0.0, 1.5], "pressure_GPa": [1.95, 0.0, -2.08], "lowest_form": {"mean_distance_from_Au_to_its_2_nearest_O_Å": [2.398, 2.428, 2.459]}, "saddle": {"mean_distance_from_Au_to_its_2_nearest_O_Å": [2.172, 2.19, 2.207]}, "barrier_eV": [0.62, 0.55, 0.483]}, "biaxial_strain_on_(0 0 1)": {"strain_%": [-2.0, -1.0, 0.0, 1.0, 2.0], "stress_GPa": [-6.44, -3.37, 0.0, 3.68, 7.53], "volume_change_per_unit_strain": 1.76, "lowest_form": {"mean_distance_from_Au_to_its_2_nearest_O_Å": [2.364, 2.395, 2.428, 2.457, 2.483]}, "saddle": {"mean_distance_from_Au_to_its_2_nearest_O_Å": [2.156, 2.172, 2.19, 2.209, 2.227]}, "barrier_eV": [0.787, 0.662, 0.55, 0.452, 0.367]}, "uniaxial_stress_along_[1 0 0]": {"strain_%": [-1.0, 0.0, 1.0], "stress_GPa": [-2.91, 0.0, 2.94], "volume_change_per_unit_strain": 0.57, "lowest_form": {"mean_distance_from_Au_to_its_2_nearest_O_Å": [2.423, 2.428, 2.431]}, "saddle": {"mean_distance_from_Au_to_its_2_nearest_O_Å": [2.19, 2.19, 2.19]}, "barrier_eV": [0.56, 0.55, 0.539]}}, "run_times": ["r²SCAN relaxation and search for lower states of the perfect supercell, in the DFT code (160 atoms): 101 s on 8 vCPUs (AMD EPYC).", "r²SCAN relaxation and search for lower states, in the DFT code (161 atoms): 210 s on 8 vCPUs (AMD EPYC 9755).", "r²SCAN relaxations and searches for lower states under strain of the perfect supercell, in the DFT code, 3 runs (160 atoms): 156 to 574 s each on 8 vCPUs (AMD EPYC).", "r²SCAN relaxations and searches for lower states under strain, in the DFT code (161 atoms): 1,745 s on 8 vCPUs (AMD EPYC 9755).", "r²SCAN saddle search and search for lower states, in the DFT code (161 atoms): 655 s on 8 vCPUs (AMD EPYC 9755).", "r²SCAN saddle searches and searches for lower states under strain, in the DFT code (161 atoms): 2,015 s on 8 vCPUs (AMD EPYC 9755).", "HSE06 relaxation and search for lower states of the perfect supercell, in the DFT code (160 atoms): 24 s on one H200.", "HSE06 relaxation and search for lower states, in the DFT code (161 atoms): 25 s on one H100.", "HSE06 saddle search and search for lower states, in the DFT code (161 atoms): 27 s on one H100.", "PBEsol relaxation and search for lower states of the perfect supercell, in the DFT code (160 atoms): 53 s on 8 vCPUs (AMD EPYC).", "PBEsol relaxation and search for lower states, in the DFT code (161 atoms): 118 s on 8 vCPUs (AMD EPYC 9755).", "PBEsol saddle search and search for lower states, in the DFT code (161 atoms): 112 s on 8 vCPUs (AMD EPYC 9755)."]}